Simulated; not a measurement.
{"formula": "CrOF", "space_group": "Pmmn", "property": "Bader charges", "method": {"name": "r²SCAN+U+rVV10 (U = 1 eV on Cr), with Bader's analysis of the density", "program": "our DFT code", "known_error": "In our tests on over 100 crystals, our DFT code's and VASP's mean charges of an element differed by 0.01 e in the median, and by about 0.3 e at most, in perchlorates, where our DFT code's match a calculation with all the electrons."}, "notes": ["A Bader charge is not an oxidation state: in a salt it's usually smaller, and in an alloy it also counts how the atoms share the space.", "Our own script averages the atoms' charges, and gives any maximum of the density on a bond between two like atoms of a non-metal or metalloid to those atoms.", "The remaining notes are on the crystal's structure and ground state.", "In our tests on oxides, the gap in r²SCAN with a U missed measured ones by 0.5 eV on average, and was about as often too wide as too narrow.", "r²SCAN+U+rVV10 can choose the wrong magnetic order, or give one to a crystal that really has none."], "values": {"mean_charges_e": {"Cr": 1.93, "O": -1.21, "F": -0.72}, "mean_basin_volumes_Å3": {"Cr": 7.8, "O": 11.4, "F": 13.0}}, "structure": {"origin_choice": 2, "cell": {"a": 2.993, "b": 3.878, "c": 5.535}, "sites": [["Cr", "2a", 0.25, 0.25, 0.1555], ["O", "2b", 0.25, 0.75, 0.0819], ["F", "2b", 0.25, 0.75, 0.6213]], "relaxed_in": "r²SCAN+U+rVV10 (U = 1 eV on Cr)", "starting_structure": "a calculated one from the Materials Project"}, "ground_state": {"method": "r²SCAN+U+rVV10", "program": "our DFT code", "energy_above_hull_meV_per_atom": 43, "magnetic_order": "antiferromagnetic"}, "notes_on_the_results": {"notes": ["The remaining notes are on the crystal's structure and ground state.", "An estimate puts this formula's other structure higher. It rests on a stored DFT result in our DFT code's r²SCAN+U, shifted by a fit to the scale of our DFT code's r²SCAN+U+rVV10. Only the shift depends on a structure that a learned potential relaxed."]}, "run_times": {"this_property": ["Our DFT code, r²SCAN+U+rVV10 single point with Bader charges (12 atoms, 280 k-points, spin-polarised): 18 s on 16 vCPUs (AMD EPYC)."]}}